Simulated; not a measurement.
{"formula": "Ag2Ga2Te3S", "space_group": "C2", "property": "surface energy and band edges", "of": {"face": "(1 1 0)", "terminations": ["Ag, with Te at 0.47 Å beneath it as cut", "Te, with Ga at 0.66 Å, Te at 1.33 Å and Ga at 1.99 Å beneath it as cut"]}, "method": {"name": "r²SCAN+rVV10 on a slab, with HSE06 for the band edges that are marked so", "program": "dft", "known_error": "In our tests on ten faces, ionisation energies were on average 0.4 eV off in HSE06 and 0.8 in r²SCAN, and up to 1.1 and 1.7 too low (MgO), and seven faces' affinities 0.3 and 0.4 eV off on average, and up to 0.9 and 1.2; the surface energy is untested."}, "notes": ["The cut breaks 7.5 Ag–Te (2.75 to 2.81 Å) and 2.5 Ga–Te (2.62 Å) bonds per nm², for the two new faces together.", "The slab's two sides differ, so its energy and stress are their means, and any pair of numbers is in the order of the terminations.", "The slab is bare and stoichiometric. A learned potential (PET-OMat) chose its cut and starting positions, from which r²SCAN+rVV10 relaxed it, with its middle held. A reconstruction may have been missed.", "The remaining notes are on the crystal's structure and ground state.", "r²SCAN+rVV10 puts Cu's and Ag's filled d levels too high, so such a compound's gap is typically 0.6 to 1.1 eV too narrow, and can close.", "With spin–orbit coupling a gap in r²SCAN+rVV10 is usually too narrow, so it needn't be nearer the real one than the gap without."], "caution": "Some of these results are doubtful; see the notes after them.", "values": {"mean_surface_energy_J_per_m2": 0.42, "ionisation_energy_eV": [5.24, 5.27], "electron_affinity_eV": [4.3, 4.33], "ionisation_energy_hse06_eV": [5.52, 5.55], "electron_affinity_hse06_eV": [4.08, 4.12], "mean_tensile_surface_stress_averaged_over_directions_N_per_m": 0.3, "outer_atoms_move_out_from_slab_middle_A": [{"Ag": -0.95}, {"Te": -0.12}]}, "structure": {"cell": {"a": 12.958, "b": 6.262, "c": 6.096, "beta": 116.7}, "sites": [["Ag", "4c", 0.1103, 0, 0.8224], ["Ga", "4c", 0.1204, 0.469, 0.3841], ["Te", "2a", 0, 0.7094, 0], ["Te", "4c", 0.2462, 0.2209, 0.2574], ["S", "2b", 0, 0.276, 0.5]], "relaxed_in": "r²SCAN+rVV10", "starting_structure": "a calculated one, made by putting other elements into a structure from the Materials Project or the Crystallography Open Database and relaxing it with the learned potential PET-OMat", "slab": {"atoms": 32, "thickness_A": 22.0, "surface_cell": {"a": 6.1, "b": 7.2, "gamma": 113.9}}}, "ground_state": {"method": "r²SCAN+rVV10", "program": "dft", "energy_above_hull_meV_per_atom": 20, "magnetic_order": "none"}, "notes_on_the_results": {"notes": ["Relaxing moves Ag atoms by up to 1.3 Å, so the values are of a face that has rearranged, and may no longer end as it was cut.", "The values leave out spin–orbit coupling, which takes the crystal's gap from 0.94 to 0.83 eV, and can move both band edges.", "Another cut of this face gives 0.46 J/m², as the mean of its two sides."]}, "run_times": {"this_property": ["The learned potential PET-OMat, first guess at the structure, which DFT may not use (8 atoms): 11 s on 4 vCPUs (Intel Xeon).", "The learned potential PET-OMat, screening and relaxations of candidate slabs, 3 runs (at most 128 atoms): from 45 s (1 face) to 4.0 min (15 faces) on 16 vCPUs (Intel Xeon), summing to 5.7 min.", "r²SCAN+rVV10 single point, 18 runs: from 17 s (8 atoms, 140 k-points) to 3.4 min (48 atoms, 15 k-points, cell with vacuum) on 4 vCPUs, summing to 31 min.", "r²SCAN+rVV10 relaxation in a fixed cell, 3 runs (24 atoms, 16 k-points, cell with vacuum): from 2.0 min (6 steps) to 5.2 min (5 steps) on 4 vCPUs (Intel Xeon), summing to 10 min.", "r²SCAN+rVV10 relaxation in a fixed cell, 2 runs (16 k-points, cell with vacuum): 5 s (24 atoms, 6 steps) and 6 s (32 atoms, 7 steps) on one H100 GPU.", "r²SCAN+rVV10 relaxation in a fixed cell, 4 runs (cell with vacuum): from 40 s (24 atoms, 16 k-points, 7 steps) to 2.0 min (48 atoms, 8 k-points, 8 steps) on 16 vCPUs, summing to 6.0 min.", "r²SCAN+rVV10 single point with band energies, 6 runs (cell with vacuum): from 49 s (32 atoms, 20 k-points, bands at 20 k-points) to 2.4 min (64 atoms, 15 k-points, bands at 14 k-points) on 16 vCPUs (AMD EPYC), summing to 7.7 min.", "r²SCAN+rVV10 single point with band energies (8 atoms, 75 k-points, bands at 1 k-point): 12 s on 4 vCPUs (AMD EPYC).", "HSE06 single point with band energies (8 atoms, 75 k-points, bands at 1 k-point): 36 s on 16 vCPUs (AMD EPYC).", "HSE06 single point (8 atoms, 75 k-points): 93 s on 16 vCPUs (AMD EPYC).", "r²SCAN+rVV10 single point, 9 runs (cell with vacuum): from 12 s (24 atoms, 9 k-points) to 67 s (64 atoms, 15 k-points) on 16 vCPUs (AMD EPYC), summing to 4.1 min.", "HSE06 single point, 6 runs (cell with vacuum): from 73 s (24 atoms, 9 k-points) to 5.1 min (48 atoms, 6 k-points) on 16 vCPUs (AMD EPYC), summing to 12 min.", "r²SCAN+rVV10 relaxation in a fixed cell, 3 runs (cell with vacuum): from 56 s (32 atoms, 16 k-points, 6 steps) to 2.3 min (64 atoms, 8 k-points, 8 steps) on 16 vCPUs, summing to 5.1 min.", "r²SCAN+rVV10 single point with band energies (8 atoms, 100 k-points, bands at 1 k-point): 15 s on 4 vCPUs (Intel Xeon 6975P-C).", "Together these used 14 vCPU-hours and 11 s of an H100.", "These runs were for 6 cuts of its faces together."]}}